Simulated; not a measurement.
{"formula": "Rb6PbCl8", "space_group": "R-3", "property": "effective masses", "method": {"name": "r²SCAN+rVV10 without spin–orbit coupling or phonons, as the bare bands' conductivity masses, averaged over each edge's carriers at 300 K", "program": "The DFT code and BoltzTraP2 26.3.1"}, "notes": ["A carrier's mass is the harmonic mean over directions.", "The distance to the next band is the least at one k-point, among the states within 0.1 eV of the edge.", "A density-of-states mass gives the effective density of states at 300 K, and can lie under the conductivity mass where a band isn't parabolic.", "Spin–orbit coupling on its heavy atoms can change the masses markedly.", "Values are capped at 50 mₑ. A heavier mass is only rough, and the interpolation's noise can make it far too light.", "Coordinates of k are in the reciprocal axes of the conventional cell.", "The remaining notes are on the crystal's structure and ground state.", "Without spin–orbit coupling, the gap in r²SCAN+rVV10 of a halide of Tl or Pb is typically about 10% too narrow.", "With spin–orbit coupling a gap in r²SCAN+rVV10 is usually too narrow, so it needn't be nearer the real one than the gap without."], "caution": "Some of these results are doubtful; see the notes after them.", "values": {"electron_mass_mₑ": 2.6, "electron_masses_by_direction_mₑ": {"in the ab plane": 2.3, "along c": 3.8}, "electron_density_of_states_mass_mₑ": 6.3, "effective_density_of_conduction_states_at_300_K_per_cm3": 3.9e+20, "conduction_bottom_at": "zone-boundary point k = (0.5, 0, 0.5)", "distance_to_the_next_conduction_band_eV": 0.08, "hole_mass_mₑ": 20, "hole_masses_by_direction_mₑ": {"in the ab plane": 15, "along c": "over 50"}, "hole_density_of_states_mass_mₑ": 10, "effective_density_of_valence_states_at_300_K_per_cm3": 8.3e+20, "valence_top_at": "zone-boundary point k = (0, 0, 1.5)", "distance_to_the_next_valence_band_eV": 0.41}, "structure": {"cell": {"a": 9.51, "c": 19.15}, "sites": [["Rb", "18f", 0.0156, 0.4044, 0.9199], ["Pb", "3a", 0, 0, 0], ["Cl", "6c", 0, 0, 0.3414], ["Cl", "18f", 0.0085, 0.2549, 0.0853]], "relaxed_in": "r²SCAN+rVV10", "starting_structure": "a calculated one from the Alexandria database"}, "ground_state": {"method": "r²SCAN+rVV10", "program": "dft", "energy_above_hull_meV_per_atom": 27, "magnetic_order": "none"}, "notes_on_the_results": {"notes": ["Holes, whose edge lies at the zone-boundary point k = (0, 0, 1.5): 15.1 mₑ in the ab plane and 53 along c, with a harmonic mean of 19.9. Their density-of-states mass, with all bands and valleys, is 10.3 mₑ. At the edge's own wavevector, the next band lies 0.46 eV lower. Among the states within 0.1 eV of the edge, that vertical distance falls to about 0.41 eV."], "on_the_method": {"known_error": "We have no test on bands as narrow as its holes', whose masses depend strongly on the functional, and whose real carriers often hop as small polarons."}}, "run_times": {"this_property": ["r²SCAN+rVV10 single point with band energies, 5 runs (15 atoms, 3×3×3 k-mesh): from 12 s (bands at 270 k-points) to 33 s (bands at 320 k-points) on 16 vCPUs, summing to 2.0 min.", "r²SCAN+rVV10 single point with band energies, 2 runs (15 atoms, 3×3×3 k-mesh): 16 s (bands at 1 k-point) and 19 s (bands at 3 k-points) on 4 vCPUs (Intel Xeon).", "BoltzTraP2, band interpolation and Boltzmann transport (15 atoms, 7 bands, 445 irreducible k-points): 19 s on 4 vCPUs (AMD EPYC).", "Together these used 36 vCPU-minutes."]}}